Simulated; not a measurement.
{"material": "amorphous SiO₂/largely crystalline HfO₂ with an oxide layer of 50% Mg and 50% Sm", "family": "dipole layers between amorphous silica and largely crystalline hafnia", "design": {"dopant": "Mg", "codopant": "Sm", "share": 50}, "added_cations_1e14_per_cm2": {"Mg": 3.63, "Sm": 3.63}, "method": "Learned potentials made this structure. NEP89 quenched the two films, and PET-MAD relaxed them, and then, with every mass set to 25 u, melted the middle of the stack at 5000 K, held it at 3200 K for 4.5 ps, cooled it to 1400 K in 9 ps and then to 100 K, and relaxed it. r²SCAN in our DFT code at 500 eV (PAW, Γ point, dipole correction) then relaxed it for up to 12 steps, towards 0.12 eV/Å. Atoms tagged 0 stayed where the potentials put them, and those tagged 2 moved as one body. The undoped stacks' and crystalline oxides' values were calculated beforehand in our DFT code, with the same PAW files. A threshold shift is the vacuum step of a blank, which is the same stack with a layer of HfO₂, less this stack's. The learned potential is poor for open 4f shells, so it melted Y in place of Sm, and only the DFT relaxation tells the two apart. There Sm is trivalent, with its 4f electrons held in the core, so their levels are left out of the gap.", "check_against_measurements": "This method missed its check: for six elements, differences between mean shifts were 0.32 V off, where 0.25 was allowed and predicting no change gives 0.44. That supports a large change's direction, and not its size. The other quantities are unchecked. No measured shift was compared for Sm.", "limits": "There is no silicon channel, gate metal or fixed charge, and the layer was put at the interface by hand. The potentials have no explicit long-range electrostatics. PET-MAD's energies favour large dipoles more than r²SCAN's do, so it probably exaggerates differences between layers. The slab's free faces can set its gap. The melt's height is fixed by an assumed volume for each oxide, which the added thickness mostly repeats.", "note": "This is one small glass. Its step scatters from glass to glass by 0.6 to 1.2 V, depending on the layer, so only the mean of many is a prediction. A state's shares are as our DFT code divides it among the atoms, and another division would give other shares.", "caution": "Some of these results are doubtful; see the notes after them.", "zero_of_the_shifts": "The blank only adds HfO₂ to HfO₂, which should shift nothing, yet its vacuum step lies 0.26 ± 0.05 V from that of the stack with no layer, for an unknown cause. So the zero of these shifts is unsure by about that much, and those from the blank were mostly more negative than the measured ones.", "threshold_shift_of_all_cells_V": {"mean": -0.436, "standard_error": 0.072, "cells": 128, "mean_from_the_stack_with_no_layer": -0.172}, "r2SCAN": {"vacuum_step_hafnia_less_silica_eV": -0.732, "slab_gap_eV": 3.932, "highest_filled_state_shares": {"O": 0.94, "Si": 0.0, "Hf": 0.05, "Sm": 0.0, "Mg": 0.01}, "lowest_empty_state_shares": {"O": 0.4, "Si": 0.0, "Hf": 0.59, "Sm": 0.0, "Mg": 0.0}, "threshold_shift_V": -0.413, "largest_force_left_eV_per_angstrom": 0.476, "dopants": {"Mg": {"effective_coordination_number": 4.89, "oxygen_bond_angstrom": 2.03, "share_of_its_oxygens_on_Si": 0.26, "share_of_its_oxygens_on_Hf": 0.68}, "Sm": {"effective_coordination_number": 5.38, "oxygen_bond_angstrom": 2.357, "share_of_its_oxygens_on_Si": 0.52, "share_of_its_oxygens_on_Hf": 0.62}}, "Si_O_Si_bridges": 42, "oxygens_on_one_Si": 12, "O_O_bonds": 0}, "structure_from_the_learned_potentials": {"cell_angstrom": [10.5, 10.5, 29.0], "elements": "O O O O O O O O O Si O O Si Si O Si Si Si O O O O O O O Si O O O O O Si O O O O O O O O O O Si Si Si O Si O O O Si O O O Si Si O O Si Si Si O Si O Si Si O O Si O Si Si O Hf O O Hf Hf Hf O O Hf Hf O O O O Hf O O O O Hf Hf Hf Hf Hf O O O O Hf Hf O O O Hf O Hf O O O Hf Hf O O Hf O O Hf O Hf O O O Hf Hf O O O O O O Hf O O O O O O O O O O O Sm O Sm Sm O Mg Mg O O O O Mg Mg O O Sm O", "tags": "011011101101010001010010001001110010000111001101111111010001000001001111211122121221111211221111112221122222122211212222221212211111221222121111111111111111111111", "positions_angstrom": [[2.528, 2.356, 7.97], [2.51, 7.672, 11.313], [9.332, 0.154, 10.821], [9.384, 2.866, 5.697], [3.078, 6.921, 16.43], [0.09, 5.023, 12.64], [0.118, 10.246, 13.203], [5.701, 1.542, 8.355], [0.496, 2.869, 14.5], [1.504, 7.884, 10.117], [9.777, 0.232, 5.967], [0.193, 7.066, 10.752], [1.121, 2.605, 8.744], [9.234, 10.385, 12.421], [4.651, 5.591, 5.427], [5.046, 5.304, 8.581], [5.757, 1.38, 6.742], [10.43, 0.048, 9.645], [10.267, 6.33, 7.783], [5.979, 2.738, 13.006], [6.161, 8.542, 8.085], [0.676, 4.146, 8.587], [1.062, 9.44, 9.973], [8.3, 8.687, 6.415], [2.06, 7.514, 8.568], [2.782, 2.344, 6.351], [4.389, 1.492, 10.519], [6.246, 7.569, 5.642], [6.214, 5.723, 7.55], [8.31, 9.057, 12.601], [0.872, 1.506, 9.959], [9.803, 5.884, 11.444], [2.756, 3.814, 5.663], [6.211, 10.37, 6.268], [6.909, 2.195, 10.678], [10.495, 1.789, 7.902], [9.468, 9.701, 8.421], [2.093, 6.323, 6.258], [4.251, 1.66, 6.129], [4.853, 9.196, 10.372], [9.278, 4.746, 14.976], [7.16, 7.939, 10.426], [6.706, 8.83, 6.588], [8.045, 3.649, 6.283], [4.549, 0.081, 11.347], [0.705, 6.657, 17.396], [3.29, 5.213, 6.246], [4.309, 2.47, 15.23], [8.28, 1.217, 12.94], [4.976, 6.65, 9.542], [0.21, 4.449, 14.218], [5.345, 3.952, 9.47], [6.062, 7.563, 12.761], [8.502, 6.509, 12.179], [1.117, 7.121, 7.297], [6.836, 1.617, 12.208], [1.428, 1.684, 5.702], [7.371, 4.934, 5.455], [9.78, 4.975, 8.549], [1.882, 5.845, 16.538], [6.162, 5.963, 5.944], [6.855, 2.518, 6.307], [9.676, 9.382, 6.85], [8.59, 4.231, 7.723], [10.389, 1.69, 6.271], [5.797, 8.093, 9.575], [3.717, 4.89, 7.776], [0.492, 8.458, 6.605], [7.482, 7.787, 12.028], [9.322, 5.054, 10.112], [5.569, 2.354, 9.743], [5.613, 3.229, 14.516], [3.532, 9.146, 23.573], [5.112, 6.341, 19.333], [5.468, 4.776, 14.671], [6.839, 2.525, 15.367], [1.783, 2.745, 23.143], [1.784, 7.994, 23.14], [7.146, 4.012, 18.236], [7.035, 6.705, 23.509], [1.755, 9.047, 18.176], [3.532, 5.33, 22.042], [5.283, 7.993, 23.141], [5.616, 2.478, 17.706], [5.37, 5.011, 17.886], [5.3, 8.048, 16.59], [7.472, 7.313, 15.594], [0.036, 0.08, 22.042], [0.238, 5.598, 19.878], [1.929, 9.389, 15.554], [0.031, 3.895, 23.566], [5.282, 9.46, 21.753], [1.967, 1.196, 19.253], [5.354, 1.534, 19.494], [7.081, 8.731, 17.043], [0.281, 9.116, 16.724], [9.189, 6.484, 16.02], [10.496, 0.368, 19.802], [0.034, 6.706, 23.509], [3.534, 1.455, 23.515], [1.784, 4.209, 21.751], [5.603, 0.987, 16.26], [3.52, 8.918, 16.957], [8.785, 9.464, 21.749], [1.785, 1.483, 21.561], [8.786, 6.735, 21.555], [8.783, 2.743, 23.135], [0.034, 9.147, 23.567], [9.257, 1.911, 19.495], [7.03, 3.894, 23.562], [5.28, 1.481, 21.555], [7.034, 1.454, 23.506], [8.735, 6.889, 19.364], [1.458, 7.29, 19.464], [5.283, 6.732, 21.557], [10.394, 0.48, 16.296], [5.281, 2.744, 23.136], [8.782, 4.212, 21.748], [8.789, 1.484, 21.553], [0.032, 5.329, 22.041], [1.786, 6.731, 21.557], [7.033, 0.078, 22.04], [3.416, 2.713, 19.372], [3.533, 3.896, 23.568], [7.365, 10.484, 16.112], [7.032, 5.329, 22.04], [3.533, 0.078, 22.046], [6.813, 7.886, 19.015], [6.791, 0.151, 19.983], [2.438, 1.314, 17.344], [3.352, 5.536, 19.934], [3.689, 0.178, 19.967], [1.786, 9.458, 21.749], [8.784, 7.996, 23.137], [4.142, 10.369, 15.581], [3.533, 6.704, 23.512], [0.033, 1.454, 23.512], [5.281, 4.21, 21.746], [3.968, 7.962, 18.996], [7.034, 9.145, 23.566], [1.291, 5.41, 15.045], [10.292, 8.105, 19.81], [5.272, 10.324, 17.941], [9.012, 8.167, 17.534], [8.524, 5.543, 17.79], [5.227, 6.845, 14.755], [10.334, 7.886, 15.131], [2.165, 1.133, 15.277], [8.997, 1.931, 15.52], [3.472, 7.576, 13.823], [1.831, 4.22, 19.44], [3.914, 3.528, 17.506], [3.426, 10.074, 12.342], [5.976, 0.246, 12.156], [8.643, 2.593, 17.646], [0.515, 2.772, 19.36], [5.349, 9.247, 19.657], [4.194, 8.088, 12.116], [2.273, 4.547, 17.41], [7.066, 5.467, 19.896], [1.58, 8.445, 13.492], [7.162, 2.773, 19.768]]}, "structure_after_r2SCAN": {"cell_angstrom": [10.5, 10.5, 29.0], "elements": "O O O O O O O O O Si O O Si Si O Si Si Si O O O O O O O Si O O O O O Si O O O O O O O O O O Si Si Si O Si O O O Si O O O Si Si O O Si Si Si O Si O Si Si O O Si O Si Si O Hf O O Hf Hf Hf O O Hf Hf O O O O Hf O O O O Hf Hf Hf Hf Hf O O O O Hf Hf O O O Hf O Hf O O O Hf Hf O O Hf O O Hf O Hf O O O Hf Hf O O O O O O Hf O O O O O O O O O O O Sm O Sm Sm O Mg Mg O O O O Mg Mg O O Sm O", "tags": "011011101101010001010010001001110010000111001101111111010001000001001111211122121221111211221111112221122222122211212222221212211111221222121111111111111111111111", "positions_angstrom": [[2.528, 2.356, 7.97], [2.568, 7.766, 11.189], [9.358, 0.137, 10.756], [9.384, 2.866, 5.697], [3.127, 7.062, 16.288], [0.215, 5.185, 12.42], [0.207, 10.405, 13.132], [5.701, 1.542, 8.355], [0.713, 3.017, 14.153], [1.523, 7.999, 10.047], [9.777, 0.232, 5.967], [0.169, 7.275, 10.715], [1.121, 2.605, 8.744], [9.31, 10.456, 12.362], [4.651, 5.591, 5.427], [5.046, 5.304, 8.581], [5.757, 1.38, 6.742], [10.443, 0.102, 9.582], [10.267, 6.33, 7.783], [6.186, 3.016, 12.574], [6.161, 8.542, 8.085], [0.676, 4.146, 8.587], [1.15, 9.558, 9.833], [8.3, 8.687, 6.415], [2.06, 7.514, 8.568], [2.782, 2.344, 6.351], [4.454, 1.569, 10.54], [6.246, 7.569, 5.642], [6.214, 5.723, 7.55], [8.362, 9.155, 12.6], [0.853, 1.567, 9.978], [9.807, 6.042, 11.354], [2.756, 3.814, 5.663], [6.211, 10.37, 6.268], [7.066, 2.109, 10.443], [10.495, 1.789, 7.902], [9.468, 9.701, 8.421], [2.093, 6.323, 6.258], [4.251, 1.66, 6.129], [4.918, 9.259, 10.412], [9.407, 4.801, 14.727], [7.213, 8.003, 10.416], [6.706, 8.83, 6.588], [8.045, 3.649, 6.283], [4.617, 0.165, 11.38], [0.725, 6.813, 17.051], [3.29, 5.213, 6.246], [4.404, 2.198, 14.531], [8.394, 1.333, 12.786], [5.008, 6.67, 9.546], [0.35, 4.577, 13.966], [5.378, 3.969, 9.466], [6.087, 7.656, 12.734], [8.548, 6.619, 12.183], [1.117, 7.121, 7.297], [6.974, 1.71, 12.018], [1.428, 1.684, 5.702], [7.371, 4.934, 5.455], [9.78, 4.975, 8.549], [1.913, 6.004, 16.239], [6.162, 5.963, 5.944], [6.855, 2.518, 6.307], [9.676, 9.382, 6.85], [8.59, 4.231, 7.723], [10.389, 1.69, 6.271], [5.83, 8.121, 9.59], [3.717, 4.89, 7.776], [0.492, 8.458, 6.605], [7.507, 7.891, 12.034], [9.303, 5.171, 10.078], [5.625, 2.378, 9.711], [5.634, 3.226, 14.1], [3.589, 9.319, 23.132], [5.188, 6.622, 18.745], [5.24, 4.702, 14.46], [6.866, 2.558, 14.951], [1.84, 2.919, 22.701], [1.841, 8.168, 22.699], [7.174, 4.173, 17.861], [7.092, 6.878, 23.068], [1.766, 9.26, 17.899], [3.589, 5.504, 21.601], [5.34, 8.167, 22.7], [5.628, 2.598, 17.239], [5.433, 5.174, 17.372], [5.321, 7.917, 16.86], [7.41, 7.41, 15.406], [0.094, 0.254, 21.6], [0.281, 5.713, 19.476], [1.986, 9.352, 15.265], [0.088, 4.069, 23.125], [5.339, 9.634, 21.312], [2.038, 1.243, 18.7], [5.418, 1.678, 19.045], [7.1, 8.86, 16.844], [0.316, 9.24, 16.448], [9.165, 6.592, 15.722], [10.536, 0.491, 19.369], [0.091, 6.88, 23.068], [3.592, 1.629, 23.074], [1.841, 4.383, 21.31], [5.669, 1.004, 15.838], [3.577, 9.174, 16.794], [8.843, 9.638, 21.308], [1.842, 1.656, 21.12], [8.844, 6.909, 21.113], [8.84, 2.917, 22.694], [0.091, 9.321, 23.125], [9.317, 2.027, 19.058], [7.088, 4.068, 23.121], [5.337, 1.655, 21.114], [7.092, 1.628, 23.064], [8.919, 7.029, 19.016], [1.664, 7.449, 19.09], [5.34, 6.906, 21.116], [10.497, 0.61, 16.095], [5.339, 2.918, 22.695], [8.84, 4.386, 21.306], [8.846, 1.658, 21.112], [0.09, 5.503, 21.599], [1.843, 6.905, 21.116], [7.091, 0.251, 21.599], [3.394, 2.812, 18.827], [3.59, 4.07, 23.127], [7.46, 10.581, 15.857], [7.089, 5.503, 21.599], [3.59, 0.252, 21.605], [6.939, 8.08, 18.814], [6.873, 0.321, 19.543], [2.806, 0.958, 16.835], [3.409, 5.708, 19.425], [3.744, 0.353, 19.536], [1.843, 9.632, 21.308], [8.842, 8.17, 22.696], [4.492, 10.035, 15.185], [3.59, 6.878, 23.071], [0.091, 1.628, 23.071], [5.338, 4.384, 21.305], [3.845, 8.209, 18.874], [7.091, 9.319, 23.124], [1.369, 5.672, 14.696], [10.44, 8.228, 19.44], [5.37, 10.406, 17.582], [9.039, 8.312, 17.233], [8.604, 5.654, 17.448], [5.155, 6.819, 14.803], [10.241, 8.01, 14.862], [2.328, 0.985, 14.552], [9.135, 2.1, 15.172], [3.448, 7.434, 13.639], [1.861, 4.322, 19.026], [4.007, 3.785, 17.176], [3.461, 10.23, 12.378], [6.045, 0.383, 12.176], [8.661, 2.777, 17.272], [0.592, 2.843, 18.811], [5.413, 9.396, 19.346], [4.244, 8.106, 12.065], [2.278, 4.63, 16.978], [7.034, 5.606, 19.447], [1.476, 8.169, 13.326], [7.152, 2.918, 19.363]]}, "notes_on_the_results": {"known_limit": "Where our DFT code holds a lanthanide's 4f shell in the core, it uses pslibrary's PAW files with an added f projector. That projector was set by agreement with VASP, so a repeat in VASP isn't wholly independent. "}, "run_times": ["melt and quench of 2 cells with the learned potential PET-MAD, 64 runs (162 atoms): 2,073 to 5,385 s each on 4 vCPUs (AMD EPYC, Intel Xeon).", "r²SCAN relaxation in our DFT code, 128 runs (162 atoms): 126 to 837 s each on 16 vCPUs (AMD EPYC, Intel Xeon).", "HSE06 single point in our DFT code, 4 runs (162 atoms): 454 to 574 s each on 16 vCPUs (AMD EPYC)."]}